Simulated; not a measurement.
{"material": "amorphous Si₃N₄", "defect": "N vacancy", "method": "These results are calculated by density functional theory, in the hybrid HSE06 unless a key names another functional. The film is modelled by 6 periodic cells, with no surface, which were chosen from 32 for a low energy, a wide gap and few dangling bonds. First learned NEP potentials quenched them from the melt at about 20 K/ps and a chosen density, with springs against gas molecules, and the learned PET-MAD-S 1.6 annealed those. r²SCAN then aged each by keeping whichever of over 100 local disturbances lowered it, and r²SCAN+rVV10 relaxed it to zero stress. Plain r²SCAN then relaxed its atoms once more. Each site is a random N atom of a cell. The film only relaxes about the defect, and isn't melted or annealed with it. The search can move the defect by a bond or more, and to another place at each charge. Our plane-wave PAW DFT code relaxed each charge at fixed volume and spin, first in r²SCAN (500 eV) from distorted starts and from the neighbouring charges' structures, and then in HSE06 (450 eV) from the best of those, at Γ. Spin–orbit coupling and zero-point motion are left out. Charged cells have Kumagai and Oba's correction, and vertical levels that of Gake et al., both in our own code, with the film's dielectric constants from perturbation theory in r²SCAN, at Γ in one to three of its cells.", "known_error": "In our tests, mostly on vacancies, H and main-group guests in oxides and nitrides, a site's thermodynamic level in HSE06 moved by 0.05 eV in VASP at the same structures (root mean square), by 0.2 in a cell four times as large, and by 0.2 with 60% more starts, which moved a mean of six sites by 0.1. Most hardly moved, and a few by 1 eV or more. Those starts moved HSE06's vertical levels by 0.4 eV, and formation energies in both HSE06 and r²SCAN by 0.2, apart from two sites in Si₃N₄. Where we compared them, HSE06's gaps of such cells lay from about 1.5 eV under measured ones (SiO₂ and AlN) to about 1 over (Nb₂O₅), so whether a level near an edge is in a real film's gap isn't settled.", "check_against_measurements": "We found no measured level of an identified defect in an amorphous nitride. In HSE06, eleven vertical levels in amorphous oxides were 0.9 eV from measured absorption, photoemission and detrapping energies (root mean square), which misses our bar of 0.6, though an absorption also has the attraction that these leave out. The error in a change was 1.2 eV, against 2.1 for predicting none. HSE06's thermodynamic levels in two silicate glasses failed against redox potentials in melts: under 80% of pairs were in order, and changes were worse than predicting none. A melt compensates each charge and these cells don't, and the errors follow the defect's charge, by about 1 eV for each unit.", "warnings": ["Some of these results are doubtful; see the notes after them."], "definitions": "A level is the Fermi level at which two relaxed charges are equal in energy, whatever barrier lies between them. A vertical level keeps the atoms of its first charge, and has no attraction between electron and hole. Each method's edges are its own highest filled and lowest empty levels of the same cell with nothing added. They can be tail states, and they and the film's own traps can lie on the miscoordinated atoms that a fast quench leaves. U is the level at which a charge gains an electron less that at which it loses one. It is given only at sites where every carrier is on or beside the defect, so its mean needn't be the difference of the mean levels. A carrier counts as spread if under about half of it lies in a sphere of 15 atoms' volume. So small a cell can't hold a shallow, hydrogen-like state. A state with no unpaired electron is spin-restricted. Each method has its own state of each charge, which is the lowest that it found, except that one with a spread carrier has to be 0.7 eV lower to count, and one with a carrier trapped elsewhere 0.5 eV. Charges that weren't tried can be lower, as the film itself can trap further carriers. A bond is any contact within 0.45 Å of the covalent radii's sum that no third atom bridges at over 80°. Formation energies have the Fermi level at the method's own valence edge, and exchange atoms with N₂ molecules. They leave out what the glass itself gained, where undoing the defect shows a gain. That as first relaxed is of the vacancy where it was made, with no search. An atom's spin or share is that in its Voronoi cell.", "charges_tried": ["+3", "+2", "+1", "0", "−1"], "site": "6 of 12", "place_angstrom": [7.88, 6.0, 10.3], "bonds_of_the_N_that_was_there_in_r2scan": "Si at 1.76, Si at 1.78, Si at 1.82 Å", "the_host_cells_atoms_by_number_of_bonds_in_r2scan": {"N": {"2": 1, "3": 60, "4": 3}, "Si": {"4": 46, "5": 2}}, "structure_before_relaxing_made_from_the_r2scan_host": {"lattice_angstrom": [[10.866, -0.088, 0.295], [-0.088, 10.494, 0.04], [0.295, 0.04, 10.724]], "positions_angstrom": {"N1": [0.56, 8.47, 8.02], "N2": [6.77, 1.31, 4.65], "N3": [5.46, 4.02, 6.15], "N4": [11.08, 0.32, 6.67], "N5": [6.6, 5.44, 7.87], "N6": [0.58, 2.93, 6.94], "N7": [1.44, 10.17, 0.39], "N8": [8.5, 2.17, 2.71], "N9": [9.16, 0.1, 4.57], "N10": [7.4, 5.54, 5.11], "N11": [8.8, 4.0, 6.97], "N12": [10.14, 1.67, 0.5], "N13": [2.56, 9.46, 6.2], "N14": [0.53, 8.18, 5.36], "N15": [10.78, 8.97, 2.85], "N16": [2.85, 3.93, 5.92], "N17": [7.27, 5.29, 2.46], "N18": [3.77, 9.6, 8.88], "N19": [6.74, 8.08, 8.52], "N20": [9.9, 2.83, 4.82], "N21": [2.49, 5.02, 10.79], "N22": [3.82, 8.86, 0.98], "N23": [2.73, 0.16, 2.77], "N24": [8.17, 10.1, 2.03], "N25": [4.64, 6.51, 2.17], "N26": [5.17, 9.72, 3.69], "N27": [9.37, 2.07, 8.68], "N28": [5.74, 4.02, 1.01], "N29": [5.74, 1.39, 2.04], "N30": [5.2, 10.49, 7.02], "N31": [3.22, 2.82, 1.86], "N32": [2.08, 2.42, 10.16], "N33": [2.97, 1.57, 7.5], "N34": [4.16, 4.04, 8.75], "N35": [0.48, 3.46, 2.01], "N36": [10.99, 0.88, 2.86], "N37": [0.36, 0.39, 8.91], "N38": [8.87, 3.8, 0.54], "N39": [10.94, 6.4, 10.22], "N40": [3.0, 8.14, 3.52], "N41": [2.31, 6.0, 8.01], "N42": [2.71, 6.46, 5.18], "N43": [4.73, 4.79, 3.91], "N44": [5.19, 7.09, 4.96], "N45": [8.89, 6.88, 6.83], "N46": [2.33, 7.55, 10.11], "N47": [9.02, 7.32, 1.6], "N48": [9.65, 6.61, 4.09], "N49": [7.03, 9.1, 5.88], "N50": [7.68, 1.71, 10.8], "N51": [6.64, 2.66, 8.36], "N52": [9.05, 9.47, 7.54], "N53": [0.88, 6.53, 1.98], "N54": [0.31, 5.39, 5.89], "N55": [9.08, 8.6, 9.98], "N56": [6.46, 8.27, 0.68], "N57": [6.57, 10.36, 9.38], "N58": [4.82, 1.87, 10.21], "N59": [4.96, 6.52, 9.99], "N60": [7.26, 7.85, 3.43], "N61": [4.25, 1.96, 4.33], "N62": [1.7, 2.18, 4.42], "N63": [8.2, 1.24, 6.52], "Si64": [0.89, 9.34, 6.56], "Si65": [2.95, 9.13, 10.43], "Si66": [10.32, 6.74, 5.67], "Si67": [1.88, 3.47, 0.88], "Si68": [6.73, 0.32, 6.06], "Si69": [2.07, 5.41, 6.33], "Si70": [3.76, 9.37, 2.68], "Si71": [5.75, 5.49, 5.22], "Si72": [10.85, 1.45, 8.01], "Si73": [4.27, 3.53, 5.05], "Si74": [6.41, 1.53, 9.67], "Si75": [9.79, 2.87, 1.7], "Si76": [5.62, 3.99, 7.84], "Si77": [1.17, 6.35, 0.41], "Si78": [3.48, 2.45, 9.13], "Si79": [1.11, 10.22, 2.11], "Si80": [9.62, 10.22, 3.07], "Si81": [3.46, 5.54, 9.41], "Si82": [9.39, 6.96, 10.65], "Si83": [1.24, 7.14, 8.8], "Si84": [5.44, 9.52, 8.44], "Si85": [6.53, 6.42, 9.26], "Si86": [8.01, 6.3, 3.68], "Si87": [8.48, 1.75, 4.43], "Si88": [5.54, 5.07, 2.37], "Si89": [2.92, 1.78, 3.28], "Si90": [7.44, 4.7, 0.83], "Si91": [7.69, 8.43, 1.91], "Si92": [6.12, 8.46, 4.52], "Si93": [4.84, 7.47, 0.77], "Si94": [11.19, 2.34, 3.77], "Si95": [7.95, 5.44, 6.74], "Si96": [9.18, 2.37, 10.31], "Si97": [10.43, 7.3, 2.68], "Si98": [4.79, 2.54, 1.08], "Si99": [10.35, 3.78, 6.24], "Si100": [3.87, 6.66, 3.83], "Si101": [8.17, 2.56, 7.61], "Si102": [7.41, 8.99, 9.97], "Si103": [7.93, 8.29, 7.11], "Si104": [7.45, 1.14, 1.7], "Si105": [10.16, 9.35, 8.9], "Si106": [2.25, 8.09, 5.03], "Si107": [3.48, 10.44, 7.3], "Si108": [5.49, 0.96, 3.66], "Si109": [2.04, 2.47, 6.17], "Si110": [0.99, 1.05, 10.33], "Si111": [9.46, 0.06, 6.2]}}, "gap_in_hse06_ev": 3.91, "gap_in_r2scan_ev": 3.02, "levels": [{"charges": "+3/+2", "above_valence_edge_in_hse06_ev": 0.48, "below_conduction_edge_in_hse06_ev": 3.43, "above_valence_edge_in_r2scan_ev": -0.22}, {"charges": "+2/+1", "above_valence_edge_in_hse06_ev": -0.24, "below_conduction_edge_in_hse06_ev": 4.16, "above_valence_edge_in_r2scan_ev": -0.88, "notes_on_hse06": ["Here it lies below the valence edge, so charge +2 is at best metastable."]}, {"charges": "+1/0", "above_valence_edge_in_hse06_ev": 2.02, "below_conduction_edge_in_hse06_ev": 1.89, "above_valence_edge_in_r2scan_ev": 1.31}, {"charges": "0/−1", "above_valence_edge_in_hse06_ev": 2.36, "below_conduction_edge_in_hse06_ev": 1.55, "above_valence_edge_in_r2scan_ev": 1.78}, {"charges": "+3/+1", "above_valence_edge_in_hse06_ev": 0.12, "below_conduction_edge_in_hse06_ev": 3.79, "above_valence_edge_in_r2scan_ev": -0.55}], "vertical_levels": [{"from_charge": "+3", "to_charge": "+2", "above_valence_edge_in_hse06_ev": 2.18, "below_conduction_edge_in_hse06_ev": 1.74}, {"from_charge": "+2", "to_charge": "+3", "above_valence_edge_in_hse06_ev": -0.99, "below_conduction_edge_in_hse06_ev": 4.9, "notes_on_hse06": ["Here it lies within the valence band."]}, {"from_charge": "+2", "to_charge": "+1", "above_valence_edge_in_hse06_ev": 1.91, "below_conduction_edge_in_hse06_ev": 2.01}, {"from_charge": "0", "to_charge": "+1", "above_valence_edge_in_hse06_ev": 0.41, "below_conduction_edge_in_hse06_ev": 3.5}, {"from_charge": "0", "to_charge": "−1", "above_valence_edge_in_hse06_ev": 3.29, "below_conduction_edge_in_hse06_ev": 0.62}, {"from_charge": "−1", "to_charge": "0", "above_valence_edge_in_hse06_ev": 1.44, "below_conduction_edge_in_hse06_ev": 2.47}], "u_by_charge_in_hse06_ev": {"+2": -0.73, "+1": 2.27, "0": 0.34}, "neutral_formation_energy_as_first_relaxed_in_hse06_ev": 4.74, "neutral_formation_energy_as_first_relaxed_in_r2scan_ev": 4.79, "states_in_hse06": [{"charge": "+3", "unpaired_electrons": 0, "lowest_of_the_charges_tried_at_fermi_levels": "below 0.12 eV", "formation_energy_in_hse06_ev": 1.49, "formation_energy_in_r2scan_ev": 3.61, "correction_included_in_hse06_ev": 1.42, "unpaired_electrons_tried_in_either_method": [0], "starts": {"HSE06": 1, "r²SCAN": 11}, "largest_force_ev_per_angstrom": 0.037, "relaxed_positions_of_atoms_that_moved_over_0.15_angstrom": {"N8": [8.33, 2.31, 2.62], "N17": [7.32, 5.18, 2.64], "N28": [5.82, 3.77, 1.33], "N29": [5.68, 1.19, 2.0], "N56": [6.54, 8.04, 0.57], "Si75": [9.93, 2.77, 1.64], "Si82": [9.82, 7.32, 10.79], "Si85": [6.05, 6.62, 8.88], "Si90": [7.56, 3.8, 1.68], "Si98": [4.74, 2.4, 1.13]}}, {"charge": "+2", "unpaired_electrons": 1, "carriers": "on or beside the defect", "formation_energy_in_hse06_ev": 1.98, "formation_energy_in_r2scan_ev": 3.39, "correction_included_in_hse06_ev": 0.54, "atoms_with_most_spin": [{"atom": "Si85", "spin": 0.52, "from_where_the_vacancy_was_made_angstrom": 1.9, "bonds": "N at 1.68, N at 1.71, N at 1.80 Å"}], "other_minima": [{"uncorrected_energy_over_this_in_hse06_ev": -0.13, "unpaired_electrons": 1, "carriers": "some trapped elsewhere in the film"}], "unpaired_electrons_tried_in_either_method": [1], "starts": {"HSE06": 2, "r²SCAN": 23}, "largest_force_ev_per_angstrom": 0.018, "relaxed_positions_of_atoms_that_moved_over_0.15_angstrom": {"N8": [8.32, 2.31, 2.62], "N17": [7.32, 5.19, 2.63], "N28": [5.82, 3.77, 1.33], "N29": [5.68, 1.19, 2.0], "N56": [6.51, 8.13, 0.61], "Si75": [9.93, 2.76, 1.64], "Si82": [9.71, 7.24, 10.75], "Si85": [6.42, 6.5, 9.19], "Si90": [7.56, 3.81, 1.69], "Si98": [4.74, 2.4, 1.13]}}, {"charge": "+1", "unpaired_electrons": 0, "carriers": "on or beside the defect", "lowest_of_the_charges_tried_at_fermi_levels": "above 0.12 eV and below 2.02 eV", "formation_energy_in_hse06_ev": 1.74, "formation_energy_in_r2scan_ev": 2.51, "correction_included_in_hse06_ev": 0.15, "N_atoms_that_moved_over_1.2_angstrom_and_may_have_moved_the_defect": 1, "shortest_new_or_shortened_unbridged_contacts_between_the_films_cations": ["Si88–Si98 at 2.56 Å"], "unpaired_electrons_tried_in_either_method": [0, 2], "starts": {"HSE06": 1, "r²SCAN": 32}, "largest_force_ev_per_angstrom": 0.02, "relaxed_positions_of_atoms_that_moved_over_0.15_angstrom": {"N15": [10.66, 8.92, 2.74], "N28": [7.73, 6.09, -0.55], "N31": [3.11, 2.74, 1.94], "N38": [9.07, 3.97, 0.63], "N47": [8.95, 7.04, 1.49], "N50": [7.68, 1.94, 10.86], "N55": [9.13, 8.75, 10.02], "N58": [4.84, 2.03, 10.32], "Si82": [9.5, 7.12, 10.46], "Si88": [5.43, 4.85, 2.27], "Si90": [8.1, 5.32, 0.99], "Si96": [9.21, 2.53, 10.34], "Si98": [4.71, 2.62, 1.25]}}, {"charge": "0", "unpaired_electrons": 1, "carriers": "on or beside the defect", "lowest_of_the_charges_tried_at_fermi_levels": "above 2.02 eV and below 2.36 eV", "formation_energy_in_hse06_ev": 3.76, "formation_energy_in_r2scan_ev": 3.82, "N_atoms_that_moved_over_1.2_angstrom_and_may_have_moved_the_defect": 1, "shortest_new_or_shortened_unbridged_contacts_between_the_films_cations": ["Si88–Si98 at 2.53 Å"], "atoms_with_most_spin": [{"atom": "Si90", "spin": 0.55, "from_where_the_vacancy_was_made_angstrom": 1.6, "bonds": "N at 1.72, N at 1.74, N at 1.76 Å"}], "other_minima": [{"uncorrected_energy_over_this_in_hse06_ev": 0.98, "unpaired_electrons": 1}], "unpaired_electrons_tried_in_either_method": [1], "starts": {"HSE06": 2, "r²SCAN": 33}, "largest_force_ev_per_angstrom": 0.037, "relaxed_positions_of_atoms_that_moved_over_0.15_angstrom": {"N17": [7.19, 5.17, 2.32], "N28": [7.72, 6.08, -0.56], "N31": [3.09, 2.75, 1.93], "N38": [9.03, 3.86, 0.5], "N58": [4.84, 2.03, 10.32], "Si88": [5.44, 4.85, 2.25], "Si90": [7.62, 4.82, 0.66], "Si98": [4.7, 2.64, 1.26]}}, {"charge": "−1", "unpaired_electrons": 0, "carriers": "on or beside the defect", "lowest_of_the_charges_tried_at_fermi_levels": "above 2.36 eV", "formation_energy_in_hse06_ev": 6.12, "formation_energy_in_r2scan_ev": 5.6, "correction_included_in_hse06_ev": 0.26, "N_atoms_that_moved_over_1.2_angstrom_and_may_have_moved_the_defect": 1, "shortest_new_or_shortened_unbridged_contacts_between_the_films_cations": ["Si88–Si98 at 2.45 Å"], "unpaired_electrons_tried_in_either_method": [0], "starts": {"HSE06": 1, "r²SCAN": 31}, "largest_force_ev_per_angstrom": 0.033, "relaxed_positions_of_atoms_that_moved_over_0.15_angstrom": {"N17": [7.23, 5.17, 2.33], "N25": [4.62, 6.36, 2.08], "N28": [7.75, 6.12, -0.57], "N31": [3.04, 2.71, 1.93], "N58": [4.83, 2.04, 10.34], "Si88": [5.49, 4.82, 2.17], "Si90": [7.44, 4.76, 0.58], "Si98": [4.69, 2.68, 1.29]}}], "notes_on_the_results": {"warnings": ["In Si₃N₄, in both HSE06 and r²SCAN, a longer search lowered a few sites of defects in place of N by 2 eV or more, as the network rebonded about them, so these formation energies are the least settled."]}}